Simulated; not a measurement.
{"formula": "C15H7NO3", "space_group": "P2_1", "property": "electric field gradients and quadrupole couplings", "method": {"name": "r²SCAN+rVV10", "program": "dft", "known_error": "In our tests on 74 crystals, 83 quadrupole couplings of various elements lay typically 10% from the measured ones, and within 25% four times in five, though small ones can be far off."}, "notes": ["The gradients are for atoms at rest. Vzz is the tensor's principal value of largest size. A coupling is the size of eQVzz/h, for the isotope's tabulated quadrupole moment Q (Stone, IAEA, INDC(NDS)-0833, 2021). A site's number counts its element's sites in the structure's order.", "Our tests had no ²H, and no ¹⁴N in a molecule. Where water or a CH₃, NH₃ or NH₄ group turns, a measured coupling is an average, and can be far smaller."], "caution": "Some of these results are doubtful; see the notes after them.", "structure": {"cell": {"a": 7.647, "b": 5.234, "c": 12.366, "beta": 91.2}, "sites": [["C", "2a", 0.0166, 0, 0.1729], ["C", "2a", 0.0581, 0.1705, 0.0913], ["C", "2a", 0.0672, 0.1457, 0.667], ["C", "2a", 0.0985, 0.6233, 0.2843], ["C", "2a", 0.1376, 0.8066, 0.2031], ["C", "2a", 0.1456, 0.9766, 0.5826], ["C", "2a", 0.1518, 0.5305, 0.7709], ["C", "2a", 0.1826, 0.3387, 0.6891], ["C", "2a", 0.2185, 0.1569, 0.0398], ["C", "2a", 0.2222, 0.4395, 0.314], ["C", "2a", 0.3027, 0.7961, 0.1524], ["C", "2a", 0.3305, 0.3142, 0.6144], ["C", "2a", 0.3401, 0.9745, 0.0707], ["C", "2a", 0.3851, 0.4322, 0.2649], ["C", "2a", 0.4246, 0.607, 0.1858], ["H", "2a", 0.0368, 0.8163, 0.9306], ["H", "2a", 0.1901, 0.3022, 0.3759], ["H", "2a", 0.2472, 0.2933, 0.9765], ["H", "2a", 0.3869, 0.02, 0.501], ["H", "2a", 0.4668, 0.9668, 0.0329], ["H", "2a", 0.4801, 0.2882, 0.2882], ["H", "2a", 0.4482, 0.0988, 0.8513], ["O", "2a", 0.0898, 0.7775, 0.5457], ["O", "2a", 0.2543, 0.7059, 0.7934], ["O", "2a", 0.4548, 0.4567, 0.6026], ["N", "2a", 0.3006, 0.0931, 0.5554]], "relaxed_in": "r²SCAN+rVV10", "starting_structure": "a measured one from the Crystallography Open Database"}, "values": {"sites": {"C1": {"Vzz_1e21_V_per_m2": 2.43, "asymmetry": 0.27}, "C2": {"Vzz_1e21_V_per_m2": 3.9, "asymmetry": 0.08}, "C3": {"Vzz_1e21_V_per_m2": 3.72, "asymmetry": 0.42}, "C4": {"Vzz_1e21_V_per_m2": 2.3, "asymmetry": 0.39}, "C5": {"Vzz_1e21_V_per_m2": 2.7, "asymmetry": 0.01}, "C6": {"Vzz_1e21_V_per_m2": 3.49, "asymmetry": 0.54}, "C7": {"Vzz_1e21_V_per_m2": 3.93, "asymmetry": 0.16}, "C8": {"Vzz_1e21_V_per_m2": 1.77, "asymmetry": 0.83}, "C9": {"Vzz_1e21_V_per_m2": 2.84, "asymmetry": 0.13}, "C10": {"Vzz_1e21_V_per_m2": 4.14, "asymmetry": 0.12}, "C11": {"Vzz_1e21_V_per_m2": 2.84, "asymmetry": 0.08}, "C12": {"Vzz_1e21_V_per_m2": 3.58, "asymmetry": 0.59}, "C13": {"Vzz_1e21_V_per_m2": 3.57, "asymmetry": 0.19}, "C14": {"Vzz_1e21_V_per_m2": 3.59, "asymmetry": 0.28}, "C15": {"Vzz_1e21_V_per_m2": 3.7, "asymmetry": 0.25}, "H1": {"Vzz_1e21_V_per_m2": 2.82, "asymmetry": 0.03, "isotope": "2H", "quadrupole_coupling_size_MHz": 0.195, "highest_NQR_line_MHz": 0.147}, "H2": {"Vzz_1e21_V_per_m2": 2.82, "asymmetry": 0.04, "isotope": "2H", "quadrupole_coupling_size_MHz": 0.195, "highest_NQR_line_MHz": 0.148}, "H3": {"Vzz_1e21_V_per_m2": 2.87, "asymmetry": 0.07, "isotope": "2H", "quadrupole_coupling_size_MHz": 0.199, "highest_NQR_line_MHz": 0.152}, "H4": {"Vzz_1e21_V_per_m2": 2.89, "asymmetry": 0.16, "isotope": "2H", "quadrupole_coupling_size_MHz": 0.2, "highest_NQR_line_MHz": 0.158}, "H5": {"Vzz_1e21_V_per_m2": 2.86, "asymmetry": 0.07, "isotope": "2H", "quadrupole_coupling_size_MHz": 0.198, "highest_NQR_line_MHz": 0.152}, "H6": {"Vzz_1e21_V_per_m2": 2.71, "asymmetry": 0.03, "isotope": "2H", "quadrupole_coupling_size_MHz": 0.187, "highest_NQR_line_MHz": 0.142}, "H7": {"Vzz_1e21_V_per_m2": 2.84, "asymmetry": 0.04, "isotope": "2H", "quadrupole_coupling_size_MHz": 0.196, "highest_NQR_line_MHz": 0.149}, "O1": {"Vzz_1e21_V_per_m2": -16.1, "asymmetry": 0.08, "isotope": "17O", "quadrupole_coupling_size_MHz": 10.0, "highest_NQR_line_MHz": 2.99}, "O2": {"Vzz_1e21_V_per_m2": -17.4, "asymmetry": 0.07, "isotope": "17O", "quadrupole_coupling_size_MHz": 10.7, "highest_NQR_line_MHz": 3.22}, "O3": {"Vzz_1e21_V_per_m2": -15.5, "asymmetry": 0.09, "isotope": "17O", "quadrupole_coupling_size_MHz": 9.59, "highest_NQR_line_MHz": 2.87}, "N": {"Vzz_1e21_V_per_m2": -6.06, "asymmetry": 0.21, "Vzz_axis": "at 89° to the line to its nearest atom, an H", "isotope": "14N", "quadrupole_coupling_size_MHz": 2.99, "highest_NQR_line_MHz": 2.4}}}, "ground_state": {"method": "r²SCAN+rVV10", "program": "dft", "energy_above_hull_meV_per_atom": 224, "magnetic_order": "none"}, "notes_on_the_results": {"notes": ["By Löwdin's projections, N's p orbital along the axis of Vzz holds 1.57 electrons, and the two across it 1.25 each on average. These counts move charge from anions to cations, so they compare only between sites with like neighbours, and to about 0.03 electron. In our tests such counts followed large changes of a gradient, but not always those of about 10%.", "Where the asymmetry is near 1, Vzz's sign and axis say little.", "The remaining notes are on the crystal's structure and ground state.", "Its volume ends 6% smaller than in the measured structure from which it began. The calculation leaves out thermal and zero-point expansion.", "In our tests on crystals of molecules, so narrow a gap in r²SCAN+rVV10 was typically 25 to 40% narrower than HSE06's, which may itself be too narrow."]}, "run_times": {"this_property": ["r²SCAN+rVV10 single point with electric field gradients (52 atoms, 80 k-points): 28 s on 16 vCPUs (Intel Xeon).", "r²SCAN+rVV10 single point (52 atoms, 80 k-points): 47 s on 16 vCPUs (AMD EPYC).", "Together these used 20 vCPU-minutes."]}}